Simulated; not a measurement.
{"formula": "Cu3TiO4", "space_group": "C2/m", "property": "band gap", "method": {"name": "HSE06, without phonons or spin–orbit coupling", "program": "dft", "known_error": "In our tests on nine magnetic oxides of copper, HSE06's gap was always wider than the measured one, by 1.4 eV on average."}, "notes": ["Those differ slightly, which adds to the error of any difference between the runs, and can by itself fail a check.", "Whether the gap is direct is judged in the zone of the magnetic cell, which is twice as large as the crystal's primitive cell and folds its bands.", "The remaining notes are on the crystal's structure and ground state.", "r²SCAN binds monovalent Cu in oxides too weakly against divalent Cu and the metal, by about 0.1 eV for each Cu atom in our test against measurement. So it makes Cu₂O unstable against CuO and Cu, though the real one is stable.", "r²SCAN+U can choose the wrong magnetic order, or give one to a crystal that really has none."], "structure": {"cell": {"a": 11.683, "b": 2.942, "c": 5.779, "beta": 107.01}, "sites": [["Cu", "2a", 0, 0, 0], ["Cu", "4i", 0.2658, 0, 0.7064], ["Ti", "2d", 0, 0.5, 0.5], ["O", "4i", 0.1043, 0, 0.6553], ["O", "4i", 0.4294, 0, 0.7791]], "relaxed_in": "r²SCAN+U (U = 1.4 eV on Ti)", "starting_structure": "a calculated one from the Alexandria database"}, "values": {"band_gap_eV": 2.15, "gap_type": "indirect", "least_direct_gap_eV": 2.33, "sizes_of_the_largest_moments_within_atomic_spheres_μB": {"Cu": 0.73, "O": 0.12}}, "measured": ["Measured on Cu3TiO4 (phase not stated): optical gap 2.15 eV ((Ahν)^1/2 plot, UV-Vis DRS Tauc plot).", "Measured on Cu3TiO4 (phase not stated): optical gap 2.15 eV (powder, Tauc plot with exponent 1/2, UV-Vis DRS Tauc plot)."], "ground_state": {"method": "r²SCAN+U", "program": "dft", "energy_above_hull_meV_per_atom": 35, "band_gap_eV": 0.82, "magnetic_order": "antiferromagnetic"}, "notes_on_the_results": {"notes": ["The remaining notes are on the crystal's structure and ground state.", "The crystal's relaxation began in space group Cm with 8 atoms in the primitive cell, and ended within 0.03 Å of the higher symmetry of space group C2/m."]}, "run_times": {"this_property": ["HSE06 single point with band energies (16 atoms, 40 k-points, bands at 12 k-points, spin-polarised): 2.3 min on 16 vCPUs (Intel Xeon).", "PBEsol+U single point (16 atoms, 18 k-points, spin-polarised): 21 s on 4 vCPUs (Intel Xeon).", "PBEsol+U single point (16 atoms, 18 k-points, spin-polarised): 9 s on 16 vCPUs (Intel Xeon).", "PBEsol+U search for the lowest filling of the orbitals (16 atoms, 18 k-points, spin-polarised, light settings): 18 s on 4 vCPUs (Intel Xeon).", "HSE06 single point with band energies (16 atoms, 40 k-points, bands at 12 k-points, spin-polarised): 11 min on 16 vCPUs (Intel Xeon).", "Together these used 3.8 vCPU-hours."]}}